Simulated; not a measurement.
{"formula": "CrMnPtZn", "space_group": "F-43m", "property": "orbital make-up of the electronic states", "method": {"name": "r²SCAN, with Löwdin's projections of the states", "program": "our DFT code", "known_error": "In our tests on 61 crystals, our DFT code and VASP agreed within 0.05 eV on a centre and 1 point on a share nine times in ten, but another choice of orbitals often changes a share by 10 to 60% of itself, and typically moves a centre by 0.1 eV, or by 0.3 for an early metal's d and 0.7 for a metal's p."}, "notes": ["Our DFT code projects the states on free atoms' orbitals, made orthogonal by Löwdin's method, and our own script averages over energy, so counts and shares are approximate.", "A shell's centre is the mean energy of the middle 80% of its filled states, over all its element's atoms, and its marks are the means around their 10% and 90% points. Its count includes its share of the bonds, so a formally empty shell has one too.", "In our tests against measurement (in arXiv:1505.05245 and arXiv:2007.11150), r²SCAN put the d states of Zn and Cd 1.6 to 3.2 eV too high.", "Energies are from the Fermi level, and states are counted down to −12 eV, or −17 for Cr 3d and Zn 3d. A shell may have gaps between its marks, so its centre is a mean and needn't be a level. Weight in a distant band can pull a mark far out, and the centre too.", "Densities of states are of both spins, and are converged to about 5%, except beside narrow peaks and in dips. Those at the Fermi level are averaged over about 0.1 eV, so beside a steep edge they take in its tail.", "The rest of the states lies in shells that aren't named, such as most elements' outer s, or in no orbital, as between the atoms. Most metals' empty p shells aren't projected on, so their neighbours' counts and shares take in part of that weight.", "These states are calculated without spin–orbit coupling, which would split Pt 5d.", "The remaining notes are on the crystal's structure and ground state.", "r²SCAN puts the magnetic metals Cr, Fe and Co too low in energy beside many of their compounds, so one that has been made can seem unstable, most of all where that element is among its competing phases.", "r²SCAN can give a metal moments that are too large, or that the real one lacks, and can choose the wrong order."], "values": {"filled_shells": {"Cr 3d": {"electrons_per_atom": 5.1, "centre_eV": -2.46, "lower_mark_eV": -4.9, "upper_mark_eV": -1.1}, "Mn 3d": {"electrons_per_atom": 5.5, "centre_eV": -3.32, "lower_mark_eV": -5.1, "upper_mark_eV": -1.8}, "Pt 5d": {"electrons_per_atom": 9.2, "centre_eV": -4.01, "lower_mark_eV": -5.9, "upper_mark_eV": -2.1}, "Zn 3d": {"electrons_per_atom": 10.0, "centre_eV": -7.6, "lower_mark_eV": -7.8, "upper_mark_eV": -6.8}}, "states_at_the_fermi_level_per_eV_per_atom": 0.49, "mean_states_per_eV_per_atom_in_ranges_from_the_fermi_level": {"−1.5 to 0 eV": 0.38, "−0.3 to 0 eV": 0.35, "0 to 0.3 eV": 0.69, "0 to 1.5 eV": 0.54}, "shares_at_the_fermi_level_percent": {"Cr 3d": 44, "Mn 3d": 12, "Pt 5d": 11, "the rest": 33}, "states_at_the_fermi_level_per_eV_per_atom_of_its_element": {"Cr 3d": 0.85, "Mn 3d": 0.23, "Pt 5d": 0.22, "Zn 3d": 0.007}}, "structure": {"cell": {"a": 6.106}, "sites": [["Cr", "4a", 0, 0, 0], ["Mn", "4c", 0.25, 0.25, 0.25], ["Pt", "4b", 0.5, 0.5, 0.5], ["Zn", "4d", 0.75, 0.75, 0.75]], "relaxed_in": "r²SCAN", "starting_structure": "a calculated one from the Alexandria database"}, "ground_state": {"method": "r²SCAN", "program": "our DFT code", "energy_above_hull_meV_per_atom": 34, "magnetic_order": "ferrimagnetic"}, "notes_on_the_results": {"notes": ["Within 1.5 eV of the Fermi level the density of states, per eV and atom and averaged over about 0.1 eV, is highest (0.72) at +0.15 eV. Within 1.5 eV of the Fermi level it is lowest (0.30) at −0.40 eV."]}, "run_times": {"this_property": ["Our DFT code, r²SCAN single point with density of states (4 atoms, 10×10×10 k-mesh, 19×19×19 k-mesh for the density of states, spin-polarised): 56 s on 4 vCPUs (Intel Xeon)."]}}